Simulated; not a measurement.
{"reaction": "[Cu(NH₃)₂(H₂O)₄]³⁺ + e⁻ ⇌ [Cu(NH₃)₂(H₂O)₄]²⁺", "what": "Reduction of Cu(III) with 2 × ammonia, at a net charge of +3, to Cu(II), with no proton", "ligand": {"name": "ammonia", "as_a_neutral_molecule": "NH₃", "SMILES_without_its_movable_protons,_and_with_its_donors_numbered": "[NH3:1]"}, "about": "An equilibrium in water at 25 °C and infinite dilution, of the sort that decides what wet etches, cleans and polishes dissolve and keep in solution. A complex here has one central atom, and is given in its lowest form found, with whatever number of bound waters that has. Ions and ligands are crossed to fill series, so many of these species would really precipitate, polymerise or react further, or form too slowly to be seen, and none of that is considered.", "series": ["Reduction of M(III) with 2 × ammonia, at a net charge of +3, to M(II), with no proton", "Reduction of Cu(III) with 2 × L, at a net charge of +3, to Cu(II), with no proton", "Reduction of Cu(III) with n × ammonia, at a net charge of +3, to Cu(II), with no proton", "Reduction of Cu(III) with 2 × ammonia, at a net charge of q, to Cu(II), with no proton"], "method": {"solvent": "There are two models of the water, both inside a continuum. The fuller one gives each solute 12 explicit outer waters, beyond any that are bound to its centre. The other has no outer waters. The continuum has no hydrogen bonds, and hydrates small or highly charged ions too weakly, so without outer waters a reaction that neutralises charge is often too favourable by many powers of ten.", "structures": "The learned potential OrbMol-v2, with a cheap continuum and corrections from DFT, searched the number of bound waters, the donors, the protons' places, the shape and the conformation. The lowest forms were then relaxed in B3LYP-D4 by PySCF, in C-PCM water with SMD's radii, with def2-SVP on H to F, def2-TZVP on heavier atoms (less the main groups' f functions), and diffuse functions on N, chalcogens and halogens. They were ranked by their free energy in ωB97M-V, the main method, less 8 kJ/mol for each bound water, which is our estimate of its gain from outer waters. The lowest was given outer waters, as were any close second and any likely form with one or two more bound waters, which may last only among outer ones. The lowest of those was then taken, by that method and the potential's vibrations, or by DFT's own where those were in doubt. It's used in every method. The model with no outer waters uses the form from which that cluster was begun, which needn't be its own lowest. Except under its clusters, a species is described below as it is with no outer waters.", "outer_waters": "The learned potential searched about 250 arrangements of the outer waters on that form, and B3LYP-D4 relaxed the whole of the likeliest cluster in which the solute keeps its protons and ligands. Its vibrations are from one-sided differences of DFT's forces, less the potential's estimate of their anharmonic error. A solute X has the chemical potential of X(H₂O)₁₂, less that of (H₂O)₁₂ at a twelfth of the liquid's concentration. One minimum so stands for the liquid's many arrangements. Bound waters may come off as it relaxes, which leaves more than 12 outer ones, and those further ones are subtracted at water's own chemical potential. The solute's conformation isn't searched again among the waters, so it may keep an inner hydrogen bond that they would really open. A free ligand, or an ion with only water's ligands, usually has the mean of two or three independent searches. Any CCSD(T) value with outer waters is ωB97M-V's, plus what CCSD(T) changes in the reaction without them, in which each proton is for this counted as H₃O⁺ less H₂O. There is none if a species has another form among the waters.", "free_energies": "All methods share the terms for nuclear motion: a rigid rotor with B3LYP-D4's unscaled harmonic vibrations, from differences of its forces, with Grimme's free-rotor entropy for modes under about 100 cm⁻¹. Small imaginary wavenumbers, which waters' nearly free turns often give, count as real. The terms include the spin's multiplicity and the symmetry number, which for a complex and its clusters is that of its donors on the nearest ideal polyhedron, halved if it's chiral and its ligand isn't. A linear complex has the whole molecule's, if that is larger. Other forms, conformers and orbital degeneracy aren't counted. Solutes are at 1 mol/L, and water is the pure liquid.", "energies": "Final energies are single points by PySCF, in the def2-TZVPD basis with density fitting, in SMD's continuum of water at 25 °C, with SMD18's radii for Br and I and at least 2 Å for each metal. Elements past Kr have def2's scalar-relativistic core potentials, and there is no other relativity, no spin–orbit coupling and no counterpoise correction. The second continuum is C-PCM, with 1.2 times the van der Waals radii (1.32 Å for H, and at least 2.4 Å for metals) and no surface tensions. The values in a vacuum are on the same structures. There most ions with two or more negative charges don't bind their last electrons, which only the basis holds in. Open shells are unrestricted. Several fillings of the centre's open shell were tried where its levels lie close.", "water": "With outer waters, a water molecule's chemical potential is the step from (H₂O)₁₂ to (H₂O)₁₃, by the means of about 16 searches of each. Without them, it's that of one molecule in the continuum, at 55.34 mol/L.", "protons": "With outer waters, the proton's chemical potential is calculated, as the step from (H₂O)₁₂ to H⁺(H₂O)₁₂. Without them it isn't calculated: its hydration free energy is −1112.5 kJ/mol, which Tissandier and colleagues derived from measurements (as given by Kelly, Cramer and Truhlar, J. Phys. Chem. B 111, 408).", "electrons": "The electron is at the standard hydrogen electrode, with H₂ gas at 1 bar calculated in the same method.", "properties": "Charges, spins and Wiberg's bond orders are of ωB97M-V's orbitals in SMD, in intrinsic atomic orbitals that are built on the free atoms' Hartree–Fock orbitals. The frontier levels are that calculation's too, where the lowest empty one is often a diffuse state, and the dipole is about the centre of mass.", "tests": "Of 464 species that were searched again with twice the starts, 13 came out over 14 kJ/mol lower with outer waters, which is 2.5 powers of ten in a constant, and 13 as much higher. The largest fall was 25 kJ/mol. Of 925 searches of outer waters on ions that had several, 1 ended over 25 kJ/mol above their middle one, or the lower of two. Such a stray is left out, but wouldn't be noticed in a complex with a ligand, which nearly always has only one. In 189 reactions with no outer waters, ωB97M-V/def2-QZVPPD was 2.9 kJ/mol from the main method on average (4.2% of their free energies' mean size). In 189 reactions with no outer waters, ωB97M-V by Psi4 was 0.9 kJ/mol from the main method on average (1.3% of their free energies' mean size).", "runs": "The runs below include those on rival forms, whose warnings needn't apply to the forms that are used."}, "results": [{"model": "with 12 outer waters", "equation": "[Cu(NH₃)₂(H₂O)₄]³⁺ + e⁻ ⇌ [Cu(NH₃)₂(H₂O)₄]²⁺", "known_error": "Against 76 potentials that were measured, or follow from measured constants, ωB97M-V's values with 12 outer waters were 0.20 V off on average (34% of their mean size), with a mean error of +0.12. The other methods' average misses were: PBE0-D3(BJ) 0.19, r²SCAN-D4 0.31, CCSD(T) 0.08 (on 12). Between like-charged cases that differ only in the ion or the ligand, the 104 changes were off by 35% of their measured mean size, and 96% of the 83 of 0.2 V or more had the right sign. Within one oxidation state, the 46 changes were off by 14% of their measured mean size, and 100% of the 35 of 0.2 V or more had the right sign. The check of ωB97M-V, whose marks were 0.3 V, 50% and 85%, was passed. For the 11 with this case's charges, the mean error was +0.10, with a standard deviation of 0.11. For the 5 with this ligand, the mean error was +0.09, with a standard deviation of 0.03. Too few have this ion to give an error for those.", "scatter": "Independent searches of one solute's outer waters scatter by about 6 kJ/mol, which here is a standard deviation of about 0.08 in the value.", "standard potential against the hydrogen electrode, in V": {"ωB97M-V": 2.58, "PBE0-D3(BJ)": 2.46, "r²SCAN-D4": 1.73}, "agreement": "The 3 methods agree in sign, and span 0.85, or 33% of ωB97M-V's value. They share the structures and the model of the water, whose errors aren't in that spread."}, {"model": "with no outer waters", "equation": "[Cu(NH₃)₂(H₂O)₄]³⁺ + e⁻ ⇌ [Cu(NH₃)₂(H₂O)₄]²⁺", "known_error": "Against 76 potentials that were measured, or follow from measured constants, ωB97M-V's values with no outer waters were 0.47 V off on average (83% of their mean size), with a mean error of +0.43. The other methods' average misses were: PBE0-D3(BJ) 0.36, r²SCAN-D4 0.27, LC-ωPBE-D3(BJ) 0.44, CCSD(T) 0.29 (on 12). Between like-charged cases that differ only in the ion or the ligand, the 104 changes were off by 29% of their measured mean size, and 99% of the 83 of 0.2 V or more had the right sign. Within one oxidation state, the 46 changes were off by 18% of their measured mean size, and 100% of the 35 of 0.2 V or more had the right sign. The check of ωB97M-V, whose marks were 0.3 V, 50% and 85%, was missed. For the 11 with this case's charges, the mean error was +0.71, with a standard deviation of 0.29. For the 5 with this ligand, the mean error was +0.44, with a standard deviation of 0.12. Too few have this ion to give an error for those.", "standard potential against the hydrogen electrode, in V": {"ωB97M-V": 3.32, "PBE0-D3(BJ)": 2.98, "r²SCAN-D4": 2.32, "LC-ωPBE-D3(BJ)": 3.11}, "agreement": "The 4 methods agree in sign, and span 1.00, or 30% of ωB97M-V's value. They share the structures and the model of the water, whose errors aren't in that spread.", "in_another_continuum": {"ωB97M-V in C-PCM": 3.82}}], "free_energy's_parts_kJ_per_mol, with H₂ as the reductant": {"ωB97M-V energy in a vacuum": -238.2, "ωB97M-V SMD solvation": 1079.1, "the protons' cited hydration": -1112.5, "B3LYP-D4 nuclear motion, with spin and symmetry": -48.3, "total with no outer waters": -319.9, "ωB97M-V change to the model with outer waters": 70.8, "total with 12 outer waters": -249.0}, "species": [{"species": "[Cu(NH₃)₂(H₂O)₄]³⁺", "spin": "triplet", "spins_tried": ["singlet", "triplet"], "ωB97M-V_⟨S²⟩": 2.008, "coordination_number": 6, "shape": "octahedral", "opposite_each_other": ["H₂O and H₂O", "H₂O and NH₃", "H₂O and NH₃"], "bonds_to_the_centre": [{"donor": "NH₃", "B3LYP-D4_lengths_Å": [2.026, 2.027], "ωB97M-V_bond_orders": [0.37, 0.37]}, {"donor": "H₂O", "B3LYP-D4_lengths_Å": [2.012, 2.013, 2.053, 2.058], "ωB97M-V_bond_orders": [0.24, 0.23, 0.16, 0.16]}], "ωB97M-V_charges_e": {"Cu": 1.7, "NH₃, on average": 0.35, "H₂O, on average": 0.15}, "ωB97M-V_spin_on_the_centre": 1.02, "most_positive_proton": {"on": "O", "ωB97M-V_charge_e": 0.454, "B3LYP-D4_bond_length_Å": 0.976}, "ωB97M-V_levels_eV": {"highest filled": -12.072, "lowest empty": -3.55}, "ωB97M-V_dipole_D": 6.17, "ωB97M-V_SMD_solvation_energy_kJ_per_mol": -1961.3, "B3LYP-D4_zero_point_energy_kJ_per_mol": 474.4, "symmetry_number": 2, "searched": {"relaxations by the learned potential": 352, "constitutions ranked by DFT": 14, "forms that DFT began to relax": 18}, "other_forms": [{"form": "[Cu(NH₃)₂(H₂O)₄]³⁺", "spin": "singlet", "shape": "octahedral", "donors": {"NH₃": 2, "H₂O": 4}, "free_energy_above_it_with_no_outer_waters_kJ_per_mol": {"ωB97M-V": 9.3, "PBE0-D3(BJ)": 15.2, "r²SCAN-D4": 21.6, "LC-ωPBE-D3(BJ)": 3.3}}], "B3LYP-D4_harmonic_wavenumbers_cm⁻¹": "62 114 117 129 147 154 171 190 200 208 215 224 233 250 283 300 318 391 411 424 436 560 580 639 662 695 711 716 727 738 744 801 854 1165 1203 1543 1549 1551 1556 1575 1596 1602 1626 3418 3425 3553 3554 3555 3556 3682 3691 3707 3712 3757 3759 3781 3789", "B3LYP-D4_atoms_Å": "Cu 0.000 0.000 0.000; N -0.455 1.726 0.961; H 0.182 2.470 0.656; H -0.377 1.602 1.977; H -1.418 1.976 0.717; N 1.781 -0.094 0.960; H 2.330 0.751 0.765; H 1.620 -0.178 1.970; H 2.289 -0.919 0.624; O -0.945 -1.071 1.418; O 0.759 1.027 -1.555; O 0.371 -1.787 -0.941; O -1.781 -0.006 -1.032; H -0.786 -0.795 2.340; H -0.666 -2.006 1.374; H 1.412 1.716 -1.328; H 1.212 0.438 -2.187; H -0.298 -1.938 -1.634; H 1.233 -1.859 -1.388; H -1.906 0.783 -1.588; H -2.563 -0.052 -0.453", "forms_compared_with_outer_waters": {"about": "Each is from its own search, and as DFT left it. Their free energies are by ωB97M-V and the learned potential's vibrations, and are unsure by about 10 kJ/mol. ", "forms": [{"form": "[Cu(NH₃)₂(H₂O)₄]³⁺", "spin": "triplet", "shape": "octahedral", "donors": {"NH₃": 2, "H₂O": 4}, "free_energy_kJ_per_mol": 0}, {"form": "[Cu(NH₃)₂(H₂O)₄]³⁺", "spin": "singlet", "shape": "octahedral", "donors": {"NH₃": 2, "H₂O": 4}, "free_energy_kJ_per_mol": 11}]}, "its_clusters_with_outer_waters": [{"hydrogen_bonds_given_to_the_outer_waters": 12, "hydrogen_bonds_taken_from_them": 1, "ωB97M-V_charge_on_them_e": 0.82, "B3LYP-D4_bonds_to_the_centre_Å": {"NH₃": [2.041, 2.041], "H₂O": [2.002, 2.025, 2.027, 2.057]}, "ωB97M-V_chemical_potential_less_that_with_no_outer_waters_kJ_per_mol": -71.4}], "the_first_cluster's_B3LYP-D4_atoms_Å": "Cu 0.000 0.000 0.000; N -0.493 1.454 1.344; H 0.237 2.170 1.340; H -0.576 1.041 2.283; H -1.388 1.879 1.066; N 1.839 -0.081 0.882; H 2.399 0.713 0.547; H 1.736 -0.035 1.899; H 2.320 -0.958 0.634; O -0.720 -1.475 1.186; O 0.541 1.439 -1.283; O 0.531 -1.508 -1.247; O -1.824 0.160 -0.939; H -0.875 -1.136 2.116; H -0.027 -2.191 1.293; H 1.507 1.693 -1.190; H 0.400 1.094 -2.216; H -0.134 -1.674 -1.963; H 1.412 -1.425 -1.703; H -2.383 0.892 -0.572; H -2.339 -0.679 -0.842; O -0.754 -0.433 3.617; H 0.067 -0.910 3.910; H -1.435 -0.629 4.277; O 2.730 1.818 -5.228; H 2.470 1.160 -5.893; H 1.899 2.251 -4.975; O 3.086 1.985 -0.870; H 3.552 1.626 -1.668; H 3.325 2.923 -0.815; O 4.067 0.799 -3.092; H 5.014 0.810 -3.299; H 3.606 1.166 -3.891; O 3.310 -2.570 0.139; H 4.234 -2.646 0.420; H 3.325 -2.280 -0.804; O -3.118 2.241 0.179; H -3.272 3.005 -0.399; H -3.968 2.076 0.619; O 2.948 -1.557 -2.376; H 2.988 -2.155 -3.138; H 3.396 -0.718 -2.663; O 1.489 -1.884 4.065; H 2.330 -1.403 4.037; H 1.471 -2.422 3.239; O 0.017 0.528 -3.730; H -0.510 -0.288 -3.612; H 0.826 0.243 -4.184; O -1.355 -1.966 -3.124; H -2.012 -2.237 -2.449; H -1.199 -2.750 -3.672; O 1.180 -3.273 1.667; H 0.966 -4.218 1.667; H 1.965 -3.160 1.076; O -2.742 -2.358 -0.676; H -3.631 -2.602 -0.376; H -2.170 -2.391 0.116"}, {"species": "[Cu(NH₃)₂(H₂O)₄]²⁺", "spin": "doublet", "spins_tried": ["doublet"], "ωB97M-V_⟨S²⟩": 0.751, "coordination_number": 6, "shape": "octahedral", "opposite_each_other": ["H₂O and H₂O", "H₂O and H₂O", "NH₃ and NH₃"], "bonds_to_the_centre": [{"donor": "NH₃", "B3LYP-D4_lengths_Å": [1.988, 1.989], "ωB97M-V_bond_orders": [0.27, 0.27]}, {"donor": "H₂O", "B3LYP-D4_lengths_Å": [2.219, 2.219, 2.249, 2.278], "ωB97M-V_bond_orders": [0.11, 0.1, 0.1, 0.09]}], "ωB97M-V_charges_e": {"Cu": 1.42, "NH₃, on average": 0.17, "H₂O, on average": 0.06}, "ωB97M-V_spin_on_the_centre": 0.76, "most_positive_proton": {"on": "O", "ωB97M-V_charge_e": 0.428, "B3LYP-D4_bond_length_Å": 0.971}, "ωB97M-V_levels_eV": {"highest filled": -10.718, "lowest empty": -0.695}, "ωB97M-V_dipole_D": 5.89, "ωB97M-V_SMD_solvation_energy_kJ_per_mol": -882.1, "B3LYP-D4_zero_point_energy_kJ_per_mol": 454.1, "symmetry_number": 8, "searched": {"relaxations by the learned potential": 352, "constitutions ranked by DFT": 14, "forms that DFT began to relax": 9}, "other_forms": [{"form": "[Cu(NH₃)₂(H₂O)₃]²⁺", "spin": "doublet", "shape": "square pyramidal", "donors": {"NH₃": 2, "H₂O": 3}, "free_energy_above_it_with_no_outer_waters_kJ_per_mol": {"ωB97M-V": 6.0, "PBE0-D3(BJ)": 3.9, "r²SCAN-D4": 6.9, "LC-ωPBE-D3(BJ)": 0.5}}], "B3LYP-D4_harmonic_wavenumbers_cm⁻¹": "32i 9 35 39 49 61 70 75 81 92 116 153 167 168 172 178 235 242 256 358 381 408 413 421 457 468 507 513 528 642 649 670 678 1225 1230 1573 1576 1576 1580 1580 1583 1584 1597 3449 3453 3561 3562 3566 3566 3750 3753 3758 3758 3827 3828 3832 3834", "B3LYP-D4_atoms_Å": "Cu 0.000 0.000 0.000; N -0.436 0.055 1.940; H -0.306 0.993 2.327; H 0.156 -0.580 2.482; H -1.409 -0.213 2.113; N 0.428 -0.096 -1.939; H 1.271 -0.646 -2.125; H -0.337 -0.513 -2.475; H 0.586 0.842 -2.315; O -0.406 -2.211 0.008; O 2.171 -0.179 0.425; O 0.318 2.254 -0.072; O -2.108 0.436 -0.542; H -0.272 2.747 0.520; H -2.683 -0.323 -0.352; H 2.437 0.171 1.291; H -0.163 -2.664 0.832; H 2.458 -1.106 0.434; H -2.483 1.166 -0.023; H 1.213 2.494 0.218; H 0.037 -2.719 -0.690", "its_clusters_with_outer_waters": [{"hydrogen_bonds_given_to_the_outer_waters": 9, "hydrogen_bonds_taken_from_them": 3, "ωB97M-V_charge_on_them_e": 0.39, "B3LYP-D4_bonds_to_the_centre_Å": {"NH₃": [2.002, 2.004], "H₂O": [2.087, 2.108, 2.413, 2.446]}, "ωB97M-V_chemical_potential_less_that_with_no_outer_waters_kJ_per_mol": -7.6}], "the_first_cluster's_B3LYP-D4_atoms_Å": "Cu 0.000 0.000 0.000; N -0.249 0.302 1.965; H -0.384 1.293 2.177; H 0.557 -0.015 2.508; H -1.072 -0.200 2.310; N 0.177 -0.258 -1.978; H 1.154 -0.194 -2.274; H -0.181 -1.155 -2.313; H -0.339 0.479 -2.462; O 0.161 -2.052 0.343; O 2.420 0.237 0.263; O -0.071 2.068 -0.402; O -2.402 -0.012 -0.239; H -0.982 2.434 -0.290; H -2.671 -0.590 -0.984; H 2.744 -0.174 1.094; H 0.601 -2.270 1.213; H 2.818 -0.275 -0.481; H -2.667 0.911 -0.442; H 0.542 2.554 0.194; H 0.673 -2.535 -0.357; O 2.090 2.770 1.128; H 2.709 3.457 0.839; H 2.397 1.926 0.707; O 2.350 1.852 3.719; H 2.212 2.279 2.839; H 1.477 1.850 4.140; O 1.328 -2.637 2.669; H 0.706 -2.604 3.411; H 1.975 -1.906 2.832; O -0.726 -3.294 -3.332; H -1.522 -2.904 -2.891; H -0.637 -2.818 -4.171; O -3.455 4.167 -2.581; H -2.694 4.511 -3.075; H -3.947 3.638 -3.230; O 1.426 -3.309 -1.686; H 1.708 -4.224 -1.538; H 0.678 -3.351 -2.340; O -2.298 -3.343 0.475; H -1.386 -2.971 0.440; H -2.744 -2.749 1.117; O -2.831 -2.201 -1.929; H -2.747 -2.699 -1.071; H -3.711 -2.416 -2.272; O -2.709 2.723 -0.388; H -2.989 3.252 -1.177; H -3.154 3.122 0.374; O 3.113 -0.594 2.819; H 4.021 -0.777 3.102; H 2.860 0.270 3.240; O -3.125 -1.196 2.087; H -4.027 -1.001 2.380; H -2.994 -0.673 1.257; O 3.240 -1.241 -1.893; H 2.679 -2.052 -1.871; H 4.153 -1.556 -1.967"}], "run_times": ["a search by a learned potential (OrbMol-v2, with a cheap continuum), with single points and forces by B3LYP-D4 in C-PCM water in PySCF, 3 runs (21 atoms): 296 to 335 s each on 8 vCPUs (AMD EPYC).", "relaxation of the likeliest forms by B3LYP-D4 in C-PCM water, in PySCF, 3 runs (21 atoms): 482 to 1,058 s each on 8 vCPUs (AMD EPYC).", "a search by a learned potential (OrbMol-v2, with a cheap continuum), with single points by B3LYP-D4 in C-PCM water in PySCF, 2 runs (3 to 21 atoms): 18 to 275 s each on 8 vCPUs (AMD EPYC).", "relaxation of the likeliest forms by B3LYP-D4 in C-PCM water, in PySCF (3 atoms): 17 s on 4 vCPUs (AMD EPYC).", "vibrations by B3LYP-D4 in C-PCM water, in PySCF, 2 runs (2 to 3 atoms): 5 to 7 s each on 4 vCPUs (AMD EPYC).", "def2-TZVPD single points in PySCF, in four functionals in SMD water, and in ωB97M-V also in C-PCM and a vacuum, 13 runs (2 to 21 atoms): 5 to 660 s each on 4 vCPUs (AMD EPYC).", "vibrations by B3LYP-D4 in C-PCM water, in PySCF, 4 runs (18 to 21 atoms): 284 to 446 s each on 16 vCPUs (AMD EPYC, Intel Xeon).", "a search of outer waters by a learned potential (OrbMol-v2, with a cheap continuum), 3 runs (57 atoms): 587 to 1,401 s each on 32 vCPUs (AMD EPYC, Intel Xeon).", "relaxation with outer waters by B3LYP-D4 in C-PCM water, in PySCF, 3 runs (57 atoms): 1,156 to 1,338 s each on 16 vCPUs (AMD EPYC).", "def2-TZVPD single points in PySCF, in three functionals in SMD water, 3 runs (57 atoms): 1,670 to 1,831 s each on 16 vCPUs (AMD EPYC).", "vibrations with outer waters by B3LYP-D4 in C-PCM water, in PySCF, 6 runs (57 atoms): 1,895 to 2,308 s each on 32 vCPUs (AMD EPYC, Intel Xeon).", "relaxation by B3LYP-D4 in C-PCM water, in PySCF (2 atoms): 17 s on 4 vCPUs (AMD EPYC)."]}